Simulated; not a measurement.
{"formula": "RhPd5Pt4", "space_group": "C2/m", "property": "Bader charges", "method": {"name": "r²SCAN, with Bader's analysis of the density", "program": "our DFT code", "known_error": "In our tests on over 100 crystals, our DFT code's and VASP's mean charges of an element differed by 0.01 e in the median, and by about 0.3 e at most, in perchlorates, where our DFT code's match a calculation with all the electrons."}, "notes": ["Sites are numbered by element in the order of the structure's list, and are given only where an element's atoms differ by 0.05 e or more.", "A Bader charge is not an oxidation state: in a salt it's usually smaller, and in an alloy it also counts how the atoms share the space.", "Our own script averages the atoms' charges, and gives any maximum of the density on a bond between two like atoms of a non-metal or metalloid to those atoms.", "Electrons between the atoms, as in an electride, count as an atom's unless the density has a maximum there.", "The values leave out spin–orbit coupling.", "The remaining notes are on the crystal's structure and ground state.", "The magnetic orders were compared without spin–orbit coupling, which is strong on Rh, and can change which is lowest.", "r²SCAN can give a metal moments that are too large, or that the real one lacks, and can choose the wrong order."], "structure": {"cell": {"a": 14.367, "b": 2.757, "c": 7.865, "beta": 105.55}, "sites": [["Rh", "2a", 0, 0, 0], ["Pd", "2c", 0, 0, 0.5], ["Pd", "4i", 0.1985, 0, 0.5991], ["Pd", "4i", 0.4017, 0, 0.1976], ["Pt", "4i", 0.2004, 0, 0.0995], ["Pt", "4i", 0.4002, 0, 0.704]], "relaxed_in": "r²SCAN", "starting_structure": "a calculated one from the Alexandria database"}, "values": {"mean_charges_e": {"Rh": 0.24, "Pd": 0.06, "Pt": -0.14}, "charges_of_unlike_sites_e": {"Pt1": -0.11, "Pt2": -0.17}, "mean_basin_volumes_Å3": {"Rh": 13.9, "Pd": 14.4, "Pt": 16.1}}, "ground_state": {"method": "r²SCAN", "program": "our DFT code", "energy_above_hull_meV_per_atom": 10, "magnetic_order": "ferromagnetic"}, "run_times": {"this_property": ["Our DFT code, r²SCAN single point with Bader charges (10 atoms, 648 k-points, spin-polarised): 53 s on 16 vCPUs (AMD EPYC)."]}}